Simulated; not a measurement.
{"formula": "Ca2CuO3", "space_group": "Immm", "property": "phonon spectrum", "method": {"name": "harmonic phonons by finite displacements in r²SCAN", "program": "The DFT code for the forces and phonopy 4.13 for the interpolation, with our own scripts for the force constants and sums", "known_error": "In our tests of r²SCAN on magnetic insulators, mostly with a U, the highest optical frequency at Γ, without any longitudinal shift, was typically 1% from the measured one and at worst 35% (17 crystals), and the entropy, which lacks the spins' part, up to 22% too low (4)."}, "notes": ["The force constants are from frozen waves at 24 distinct wavevectors, on a superlattice that is at least 12 Å across.", "Its magnetic state has less symmetry than its space group, as has any distortion that comes with it, which can split modes, and where it makes two kinds of one named point, the softer is listed.", "The LO–TO splitting is from Born charges and ε∞ found by perturbation theory with PBEsol+U, on the crystal as relaxed in PBEsol+U, with a U of 7 eV on Cu, so the longitudinal modes and the highest frequency are less sure than the rest.", "The optical frequencies at Γ are without the shift of the longitudinal modes.", "The sums over the modes are given whether or not the crystal survives to each temperature, and leave out anharmonicity, thermal expansion and the spins' part.", "An instability between the calculated wavevectors could be missed, as could a weak one to a uniform strain.", "The Debye temperature is that of a Debye spectrum with the same mean frequency, and can lie far from the usual one, which rests on the sound waves.", "The dispersion's lines are in the reciprocal axes of the conventional cell, and run from Γ up to the wave that doubles the primitive cell. A point with * is interpolated, which is least sure for the lowest branches, and can make a real mode imaginary. At ζ = 0 the longitudinal modes have their shift for that direction. The moments make some equivalent directions unlike. Each line is only one of those, and its indices don't say which.", "Wavevectors q are in the reciprocal axes of the conventional cell.", "The remaining notes are on the crystal's structure and ground state.", "r²SCAN can choose the wrong magnetic order, or give one to a crystal that really has none."], "caution": "The crystal's structure or ground state is in some doubt; see the notes after the results.", "structure": {"cell": {"a": 3.248, "b": 3.774, "c": 12.142}, "sites": [["Ca", "4i", 0, 0, 0.3504], ["Cu", "2a", 0, 0, 0], ["O", "2d", 0.5, 0, 0.5], ["O", "4i", 0, 0, 0.1604]], "relaxed_in": "r²SCAN", "starting_structure": "a measured one from the Crystallography Open Database"}, "values": {"has_imaginary_modes": false, "highest_frequency_cm-1": 702, "optical_frequencies_at_gamma_cm-1": [166, 176, 191, 193, 203, 214, 267, 294, 311, 321, 331, 399, 498, 531, 668], "highest_longitudinal_frequency_at_gamma_cm-1": 702, "frequencies_at_zone_boundary_cm-1": {"q = (0, 0, 1)": [85, 102, 118, 140, 183, 183, 204, 217, 218, 230, 276, 293, 298, 349, 431, 581, 602, 668], "q = (0, 1/2, 1/2)": [108, 142, 167, 176, 178, 210, 214, 235, 241, 258, 290, 297, 346, 416, 424, 500, 528, 607], "q = (1/2, 0, 1/2)": [122, 142, 161, 162, 169, 214, 232, 309, 313, 323, 327, 354, 378, 380, 394, 496, 518, 663], "q = (1/2, 1/2, 0)": [131, 189, 196, 201, 202, 241, 247, 263, 272, 290, 312, 331, 338, 391, 422, 432, 492, 599]}, "dispersion_cm-1": {"(ζ, 0, 0)": {"ζ = 0": [0, 0, 0, 166, 190, 193, 203, 210, 214, 267, 311, 321, 331, 399, 464, 498, 531, 668], "ζ = 1/4*": [79, 87, 124, 181, 191, 214, 230, 266, 271, 296, 306, 326, 341, 390, 450, 498, 517, 665], "ζ = 1/2": [126, 143, 158, 163, 165, 212, 237, 309, 309, 327, 334, 354, 356, 384, 404, 498, 515, 663], "ζ = 3/4*": [123, 130, 144, 162, 198, 212, 223, 251, 260, 286, 311, 315, 350, 353, 415, 539, 555, 666], "ζ = 1": [85, 102, 118, 140, 183, 183, 204, 217, 218, 230, 276, 293, 298, 349, 431, 581, 602, 668]}, "(0, ζ, 0)": {"ζ = 0": [0, 0, 0, 166, 176, 191, 193, 214, 233, 267, 294, 311, 321, 389, 399, 498, 531, 702], "ζ = 1/4*": [65, 110, 167, 168, 171, 191, 205, 214, 237, 276, 279, 294, 333, 386, 430, 507, 516, 655], "ζ = 1/2": [108, 144, 163, 163, 201, 207, 215, 232, 240, 259, 274, 308, 350, 398, 455, 480, 533, 607], "ζ = 3/4*": [98, 128, 130, 157, 168, 208, 227, 228, 255, 265, 277, 279, 283, 381, 454, 465, 565, 658], "ζ = 1": [85, 102, 118, 140, 183, 183, 204, 217, 218, 230, 276, 293, 298, 349, 431, 581, 602, 668]}, "(0, 0, ζ)": {"ζ = 0": [0, 0, 0, 166, 176, 191, 193, 203, 214, 291, 294, 311, 321, 331, 430, 531, 623, 668], "ζ = 1/4*": [23, 35, 55, 156, 177, 186, 196, 208, 214, 286, 294, 306, 315, 337, 431, 537, 625, 668], "ζ = 1/2": [46, 69, 108, 138, 173, 179, 202, 213, 215, 272, 293, 293, 307, 343, 432, 551, 625, 668], "ζ = 3/4*": [69, 99, 118, 155, 155, 182, 204, 216, 217, 249, 281, 293, 301, 347, 431, 567, 615, 668], "ζ = 1": [85, 102, 118, 140, 183, 183, 204, 217, 218, 230, 276, 293, 298, 349, 431, 581, 602, 668]}}, "density_of_states": {"bin_width_cm-1": 40, "percent_of_modes": [0, 1, 3, 8, 13, 14, 12, 13, 7, 5, 6, 3, 5, 3, 1, 2, 3, 0]}, "mean_frequency_cm-1": 302, "mean_frequency_by_element_cm-1": {"Ca": 226, "Cu": 235, "O": 376}, "debye_temperature_of_the_mean_frequency_K": 580, "widest_gap_cm-1": 0, "zero_point_energy_meV_per_atom": 56.2, "vibrational_free_energy_meV_per_atom": {"50 K": 56, "100 K": 55, "200 K": 46, "298 K": 29, "600 K": -63, "1000 K": -241}, "vibrational_entropy_J_per_K_mol_atoms": {"50 K": 0.7, "100 K": 4.1, "200 K": 13.1, "298 K": 20.6, "600 K": 36.3, "1000 K": 48.6}, "isochoric_heat_capacity_J_per_K_mol_atoms": {"50 K": 2.1, "100 K": 8.6, "200 K": 17.0, "298 K": 20.6, "600 K": 23.7, "1000 K": 24.5}, "isochoric_specific_heat_at_298_K_J_per_g_K": 0.645, "mean_on_site_force_constant_N_per_m": {"Ca": 133, "Cu": 267, "O": 152}, "rms_displacement_along_one_axis_at_298_K_Å": {"Ca": 0.074, "Cu": 0.067, "O": 0.082}, "rms_displacement_along_one_axis_at_0_K_Å": {"Ca": 0.046, "Cu": 0.038, "O": 0.058}, "rms_displacement_by_axis_at_298_K_Å": {"Ca": {"a": 0.075, "b": 0.08, "c": 0.068}, "Cu": {"a": 0.083, "b": 0.055, "c": 0.061}, "O": {"a": 0.095, "b": 0.076, "c": 0.073}}}, "measured": ["Measured: Debye temperature 521 K (single crystal, calorimetric, heat capacity).", "Measured: Debye temperature 513 K (polycrystal, calorimetric, heat capacity fit).", "Measured: highest zone-centre phonon 670 cm⁻¹ (powder, FTIR transmission)."], "ground_state": {"method": "r²SCAN", "program": "dft", "energy_above_hull_meV_per_atom": 0, "magnetic_order": "antiferromagnetic"}, "notes_on_the_results": {"notes": ["The zone's boundary is listed only where a wave doubles the cell. The softest mode there has 47% of its kinetic energy on Cu, 31% on Ca and 22% on O, and moves the atoms mostly along a. O moves furthest.", "The spectrum has no gap wider than 6 cm⁻¹.", "The forces are those of its calculated antiferromagnetic order at 0 K.", "The remaining notes are on the crystal's structure and ground state.", "Without a U, the gap in r²SCAN of a compound with moments on an open d shell can be several times too narrow."]}, "run_times": {"this_property": ["r²SCAN single point, 193 runs (spin-polarised): from 10 s (12 atoms, 192 k-points) to 60 s (48 atoms, 48 k-points) on 16 vCPUs (AMD EPYC), summing to 2.0 h.", "PBEsol+U single point, 4 runs (12 atoms, spin-polarised): from 7 s (36 k-points, light settings) to 9 s (60 k-points) on 4 vCPUs (AMD EPYC), summing to 32 s.", "PBEsol+U single point (12 atoms, 288 k-points, spin-polarised): 10 s on 16 vCPUs (AMD EPYC).", "PBEsol+U search for the lowest filling of the orbitals, 2 runs (12 atoms, 20 k-points, spin-polarised, light settings): 5 to 6 s each on 4 vCPUs (AMD EPYC).", "PBEsol+U relaxation (12 atoms, 60 k-points, spin-polarised, 5 steps): 15 s on 4 vCPUs (AMD EPYC).", "PBEsol+U single point with band energies, 3 runs (12 atoms, 288 k-points, spin-polarised): from 8 s (bands at 9 k-points) to 19 s (bands at 151 k-points) on 16 vCPUs (AMD EPYC), summing to 38 s.", "PBEsol+U DFPT permittivity and Born charges with their ground state (12 atoms, 108 k-points, further k-points of its own for the field's response, spin-polarised): 31 s on 16 vCPUs (AMD EPYC).", "phonopy, phonon spectrum and thermal properties from given force constants (6 atoms): 3 s on 4 vCPUs (Intel Xeon).", "phonopy, phonon density of states from given force constants (6 atoms): 2 s on 4 vCPUs (Intel Xeon).", "phonopy, phonon dispersion from given force constants (6 atoms): 1 s on 4 vCPUs (Intel Xeon).", "Together these used 32 vCPU-hours."]}}